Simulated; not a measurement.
{"formula": "Te2SeO7", "space_group": "Pmn2_1", "property": "Seebeck coefficient against doping and temperature", "of": {"carriers": "electrons"}, "method": {"name": "Boltzmann equation at a constant relaxation time, on HSE06's bands with spin–orbit coupling, as our own script fitted them to its levels and r²SCAN's", "program": "The DFT code and BoltzTraP2 26.3.1", "known_error": "In our only tests with gaps over 1 eV in r²SCAN, on three oxides and TiCoSb, whose gaps reach 2.2 eV, it fell short of all 14 measured coefficients, typically by a third. Our checks add no k-points between the lines that a note describes, so a value can occasionally be off by several times what they show, above all where many bands cross near an edge, as in a supercell."}, "notes": ["Each mass is that of one parabolic band with as many electrons and the same conductivity or Seebeck coefficient.", "The values without an axis are for grains of all orientations side by side.", "While one sign of carrier conducts, the coefficient depends on how the relaxation time changes with energy, and not on its length. The second set of values has scattering in proportion to the density of states, which in doped crystals missed measurements by more, nearly always falling short, and sometimes had the wrong sign.", "The highest power factor is sought among the dopings of 10¹⁷ to 10²¹ per cm³ that give the coefficient the carriers' own sign, and leave the Fermi level within 0.5 eV of the gap.", "Doping only moves the Fermi level in the static crystal's bands, which is crude at 10²¹ per cm³. Phonon drag and polarons are left out, and whether the crystal can be so doped or so heated isn't calculated.", "The remaining notes are on the crystal's structure and ground state.", "The gap in r²SCAN+rVV10 is typically 20 to 30% too narrow, by our tests."], "structure": {"cell": {"a": 8.577, "b": 7.371, "c": 4.768}, "sites": [["Te", "4b", 0.2062, 0.1709, 0], ["Se", "2a", 0, 0.4595, 0.4315], ["O", "2a", 0, 0.103, 0.1293], ["O", "2a", 0, 0.3027, 0.6792], ["O", "2a", 0, 0.6649, 0.5561], ["O", "4b", 0.1588, 0.431, 0.2363], ["O", "4b", 0.2147, 0.9165, 0.8469]], "relaxed_in": "r²SCAN+rVV10", "starting_structure": "a calculated one from the Open Quantum Materials Database"}, "values": {"net_doping_per_cm3": [1e+18, 1e+19, 1e+20, 1e+21], "seebeck_coefficient_microvolt_per_K": {"300 K": [-650, -452, -260, -98], "600 K": [-736, -537, -340, -151], "900 K": [-772, -574, -375, -179]}, "seebeck_coefficient_with_scattering_by_density_of_states_microvolt_per_K": {"300 K": [-575, -378, -190, -65], "600 K": [-681, -483, -288, -115], "900 K": [-733, -535, -338, -150]}, "seebeck_coefficient_by_axis_microvolt_per_K": {"a": {"300 K": [-641, -444, -252, -94], "600 K": [-731, -533, -336, -149], "900 K": [-770, -571, -373, -178]}, "b": {"300 K": [-673, -475, -281, -108], "600 K": [-748, -550, -352, -157], "900 K": [-779, -581, -383, -184]}, "c": {"300 K": [null, null, -249, -89], "600 K": [-725, -527, -330, -143], "900 K": [-764, -565, -367, -172]}}, "conductivity_over_relaxation_time_1e18_per_ohm_m_s": {"300 K": [0.016, 0.16, 1.6, 14], "600 K": [0.013, 0.13, 1.3, 12], "900 K": [0.011, 0.11, 1.1, 10]}, "conductivity_over_relaxation_time_by_axis_1e18_per_ohm_m_s": {"a": {"300 K": [0.024, 0.24, 2.3, 18], "600 K": [0.018, 0.18, 1.8, 16], "900 K": [0.015, 0.15, 1.5, 13]}, "b": {"300 K": [0.014, 0.14, 1.5, 14], "600 K": [0.013, 0.13, 1.3, 13], "900 K": [0.012, 0.12, 1.2, 11]}, "c": {"300 K": [null, null, 1.1, 8.3], "600 K": [0.0083, 0.083, 0.81, 6.9], "900 K": [0.0066, 0.066, 0.65, 5.8]}}, "fermi_level_above_the_conduction_band_bottom_eV": {"300 K": [-0.13, -0.07, 0.0, 0.09], "600 K": [-0.32, -0.2, -0.08, 0.07], "900 K": [-0.53, -0.35, -0.17, 0.03]}, "conductivity_mass_in_electron_masses": {"300 K": [1.7, 1.7, 1.7, 2.1], "600 K": [2.1, 2.1, 2.1, 2.4], "900 K": [2.5, 2.5, 2.6, 2.8]}, "seebeck_mass_in_electron_masses": {"300 K": [3.4, 3.4, 3.4, 3.5], "600 K": [3.3, 3.3, 3.3, 3.1], "900 K": [2.9, 2.9, 2.9, 2.7]}, "highest_power_factor_over_relaxation_time_1e10_W_per_m_K2_s": {"300 K": 15, "600 K": 27, "900 K": 32}, "doping_at_that_power_factor_per_cm3": {"300 K": 5e+20, "600 K": 7e+20, "900 K": 9e+20}, "seebeck_coefficient_at_that_power_factor_microvolt_per_K": {"300 K": -147, "600 K": -175, "900 K": -186}, "gap_of_these_bands_eV": 4.48}, "ground_state": {"method": "r²SCAN+rVV10", "program": "dft", "energy_above_hull_meV_per_atom": 37, "magnetic_order": "none"}, "notes_on_the_results": {"notes": ["The bands are r²SCAN's, corrected by a fit to HSE06's own levels at 38 k-points. Near the edges the fit misses a point that is left out of it by about 4 meV, on average.", "The bands have a gap of 4.48 eV, against a gap of 3.61 eV in r²SCAN with spin–orbit coupling.", "Within 0.3 eV of their bottom, the conduction bands have minima at the zone-boundary point k = (0, 0.5, 0.5) (one valley, shared by 2 bands), at the zone-boundary point k = (0.5, 0.5, 0) (one valley, 0.03 eV higher) and at a point near k = (0.08, 0.48, 0.04) (2 valleys, in one spin–orbit branch, 0.21 eV higher). Here k is in the reciprocal axes of the conventional cell. Valleys with a barrier of under 15 meV between them count as one. Where the coupling parts the spins, a valley that is named for a point may lie beside it. Where two bands cross, the interpolation can make the crossing look like a valley.", "The sums count the calculated bands' states within 1.2 eV of the band edges, with BoltzTraP2's limit on the Fermi function's argument (fd._FD_XMAX) set to 60. For the second set, our script finds the mean squared velocity at each energy in bins of 0.005 meV, on up to eight randomly shifted k-meshes.", "BoltzTraP2 interpolated the bands from 529 k-points that symmetry leaves distinct, and misses further points near the edges by about 1 meV. The crystal's lattice planes lie up to 8.6 Å apart, so each k-point near a band edge was put on a line of 12 across the zone, at right angles to those planes. As a check, the sums were repeated with lines of half as many, and with a Fourier series that is smoother from one line to the next, each time with other random shifts. That changes the given tables of Seebeck coefficients and conductivities by 5% or less, with a coefficient's size taken as at least 86 μV/K and at most 500. Any that it changes by over 5%, or doesn't give, is null, as is an axis's coefficient wherever its conductivity is. So is any mass or power factor that rests on one, or itself changes by over 10%, or whose best doping isn't settled."]}, "run_times": {"this_property": ["r²SCAN single point, 2 runs (20 atoms): 11 s (45 k-points) and 34 s (144 k-points) on 4 vCPUs (Intel Xeon).", "r²SCAN single point with band energies, 2 runs (20 atoms, 45 k-points): 14 s (bands at 47 k-points) and 17 s (bands at 64 k-points) on 16 vCPUs (AMD EPYC).", "r²SCAN single point with band energies (20 atoms, 45 k-points, bands at 10 k-points): 23 s on 4 vCPUs (AMD EPYC).", "r²SCAN+SOC single point with band energies, 7 runs (20 atoms, 45 k-points): from 17 s (bands at 4 k-points) to 59 s (bands at 72 k-points) on 16 vCPUs (AMD EPYC), summing to 4.2 min.", "Gaussian-process model of a hybrid's correction to the bands, 3 runs: 2 s each on 4 vCPUs (AMD EPYC), summing to 6 s.", "HSE06+SOC single point with band energies, 4 runs (20 atoms, 18 k-points, light settings): from 91 s (bands at 6 k-points) to 1.9 min (bands at 9 k-points) on 32 vCPUs (AMD EPYC), summing to 6.7 min.", "r²SCAN+SOC single point with band energies, 5 runs (20 atoms, 45 k-points): from 75 s to 2.7 min (both of those: bands at 72 k-points) on 16 vCPUs (Intel Xeon), summing to 10 min.", "BoltzTraP2, band interpolation and Boltzmann transport, 3 runs (20 atoms, 20 bands): from 16 s (529 irreducible k-points) to 18 s (337 irreducible k-points) on 4 vCPUs (AMD EPYC), summing to 51 s.", "BoltzTraP2, band interpolation and search for valleys (20 atoms, 20 bands, 176 irreducible k-points): 2 s on 4 vCPUs (AMD EPYC).", "Together these used 7.7 vCPU-hours."]}}